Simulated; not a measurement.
{"formula": "AlTiN2", "space_group": "P4/mmm", "property": "dilute substitutional solute", "of": {"solute": "Bi"}, "method": {"name": "r²SCAN supercell, relaxed in a fixed cell and corrected for its strain", "program": "dft", "known_error": "In pure non-magnetic metals, plain r²SCAN missed 22 measured heats of solution by 0.13 eV on average and up to 0.5, 32 changes of volume by 0.6 Å³ and up to 3.8, with transition metals' the worst, and 18 bindings with a vacancy by 0.07 eV and up to 0.2, and all three heats at saturation were 0.3 to 0.7 eV too high; no compound was checked."}, "notes": ["One atom of Bi took the place of one of Al or Ti or N in a supercell of 72 atoms that repeats every 9.3 Å, and the atoms were relaxed in the fixed cell. Each of four unlike sites was calculated.", "No site between the atoms was calculated. Each relaxation kept its starting symmetry, so a lower form with less would have been missed. Zero-point motion and the entropy of vibrations are left out.", "An element's sites are numbered in the order in which the structure lists them."], "caution": "Some of these results are doubtful; see the notes after them.", "values": {"replaces": "Al", "heat_of_solution_from_its_element_eV": 5.64, "chemical_potential_of_the_replaced_atom_for_that_heat_from_its_element_eV": -2.23, "heat_of_solution_at_saturation_eV": 5.64, "change_of_volume_Å3_per_solute_atom": 17.0}, "structure": {"cell": {"a": 2.927, "c": 4.204}, "sites": [["Al", "1a", 0, 0, 0], ["Ti", "1d", 0.5, 0.5, 0.5], ["N", "1b", 0, 0, 0.5], ["N", "1c", 0.5, 0.5, 0]], "relaxed_in": "r²SCAN", "starting_structure": "an ordered model of a disordered alloy, made by putting other elements into a structure from the Materials Project or the Crystallography Open Database and relaxing it with the learned potential PET-OMat"}, "ground_state": {"method": "r²SCAN", "program": "dft", "energy_above_hull_meV_per_atom": 267, "magnetic_order": "none"}, "notes_on_the_results": {"notes": ["Its heat of solution on Al is 5.64 eV, counted from rhombohedral Bi (space group R-3m). That is for the growth of the host that favours the solute most, with a chemical potential, counted from the element at 0 K, of −2.23 eV for Al, in equilibrium with N₂ gas at 1000 K and 1 bar and solid TiN from the Materials Project. It would be 7.82 eV on Ti, 10.94 eV on N2 and 11.62 eV on N1, in the growth that favours each. So those differences aren't site preferences. In a growth in which the host is poorest in Al, the Bi prefers the site of Al to that of Ti by 2.18 eV. In a growth in which the host is poorest in Ti, the Bi prefers the site of Al to that of Ti by 2.18 eV. In a growth in which the host is poorest in N, the Bi prefers the site of Al to that of Ti by 2.18 eV. None of the compounds of Bi that were calculated would form first in that growth, so the heat at saturation is the same. The higher that is, the less dissolves. The host lies 267 meV per atom above its competing phases, which set the chemical potentials. Its own atoms' are on average that much higher, and one element's may be several times that, which would shift the heats.", "Relaxing moves the nearest atoms: 6 N by 0.24 Å outwards on average. By the cell's stress and the host's bulk modulus, each atom of Bi would swell the crystal by 17.0 Å³, or 188% of a mean atom's volume. For the fixed cell's strain, 0.25 eV has been taken off its energy there. For so large a misfit, larger cells changed the heats by up to 0.2 eV in our tests. No moment was put on the solute.", "The remaining notes are on the crystal's structure and ground state.", "Another structure of this formula, one from the Materials Project in space group R-3m, lies 50 meV per atom below the crystal."]}, "run_times": {"this_property": ["Choice of a supercell: 2 s on 16 vCPUs (AMD EPYC).", "r²SCAN single point, 11 runs: from 11 s (4 atoms, 4,536 k-points) to 3.5 min (72 atoms, 252 k-points) on 16 vCPUs (AMD EPYC), summing to 16 min.", "r²SCAN relaxation in a fixed cell, 8 runs (72 atoms, 3×3×3 k-mesh): from 30 s (5 steps) to 49 s (8 steps) on 16 vCPUs (AMD EPYC), summing to 5.1 min.", "Together these used 5.7 vCPU-hours.", "Its runs, timed or not, include those on the perfect crystal, but not any shared ones behind its elements' energies and its competing phases."]}}